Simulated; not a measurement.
{"kind": "the pinning of a ferroelectric domain wall by a point defect", "material": "ZrO₂", "phase": "the polar orthorhombic phase (Pca2₁), with its long axis a, its polar and spacer layers of oxygen stacked along b, and its polar axis c. Its non-polar parent is taken as the cubic fluorite", "condition": "on its own relaxed lattice", "wall": "180° wall on (010), with the tetragonal pattern kept and the polar layers in register", "domains": "B is A under the operation (−a,b,−c) about a cation's site of the cubic fluorite. The tetragonal pattern is the oxygen columns' alternating shift along a.", "route": "As the wall moves, each oxygen stays within its own tetrahedron of cations.", "defect": "a proton bound to O, with a charge of +1", "site": "at (0.25, 0.75, 0.25) of the non-polar parent's cell. The oxygen's site has 3 cation neighbours in A and 3 in B", "method": "Plane-wave PAW DFT at 0 K, with no applied field and no zero-point energy, in our DFT code, whose builds are named with the runs below. The main method is r²SCAN+rVV10, on whose forces the structures were relaxed. The periodic cell has 264 sites and two walls, and is 56 Å long. Its vectors are held at the clean cell's, midway through a step. The defect repeats every 7.3 Å along the wall, one to 54 Å², and every energy is for that area. A uniform background balances its charge, with no correction. Its images make a charged sheet, whose field can attract a wall that is more polarisable than a domain. One wall was put at 4 places, 5.1 Å apart. At each, the defect began on its own site, wherever the switching had carried that, and its diffusion wasn't searched. Deep in a domain the defect lies 15.3 Å or more from either wall. Each time DFT relaxed it, the learned potential PET-MAD then relaxed 11 shaken copies, and DFT tried the lowest other forms that it found, and those from the wall's other places, if any. PET-MAD also relaxed up to 12 starts each time with one nearby oxygen moved by about 1 Å. DFT tried up to three low forms from those, and any like forms from the other places, short of a hop, which lowered none of the structures. Switching carries the defect along, and a wall that leaves it behind wasn't calculated. A wall's stated distance leaves out any slide or lean of under a fifth of a step. At its lowest place, the host's moves and any empty site count from a clean cell whose wall lies only about there, which can shift them by 0.1 Å or more. A climbing elastic band joins each place to the next. It began on the clean wall's path, and on another too where PET-MAD found a lower one from other orders of the moving rows. The values in r²SCAN, PBEsol, LDA and HSE06 are single points on the main method's structures, stretched to each one's own lattice, which tend to agree better than separate relaxations would. At this wall the LDA can favour the form halfway through a step, where it usually has no point. So its barriers, which count from a band's ends, can lie far under its highest climbs, as they did by 21 to 69% in three alloys that are rich in Zr. Our DFT code's energies are on a shifted 2×2×1 k-mesh, at a cutoff of 540 eV (510 in HSE06). Its search for lower electronic states was on for each of those points, which were closed shells, without spin.", "numerical_checks": "For 55 cases in AlN, GaN and ZnO, a cell of 1.5 or 2 times the area, with longer columns, changed 54 bindings by 0.012 eV on average (7% of their mean size, and 0.15 eV at most, though some under 0.04 eV rose by half or more), and one by 0.22 eV, or 46% (GaN's N vacancy with a charge of +3, which took another form in the wider cell). But the barrier through the defect, less the clean wall's, fell in 46 of the 47 that have one, on average by about 100% of its mean size, and in nine enough to change its sign. For three defects in PbTiO₃, at 2.25 times the area, those two changes were 27% and 87%. For six at HfO₂'s Pbca wall, at twice the area, they were 7% and 104%, and for a charged vacancy the second changed sign. At another of HfO₂'s (010) walls three bindings fell by 8 to 38%, most for a charged vacancy that had held the wall partway through a step. So barriers, and such bindings, hold only for the cell that is named. Other walls of fluorites, and the niobates, hadn't been compared so. In 16 cases VASP's bindings on the same structures differed by 4% on average. Three times as many shaken copies changed none of 15 defects in AlN, HfO₂ and PbTiO₃ by over 1 meV, but shakes can miss a lower form altogether. Only fluorites can have had such starts, and the method says if they did. ", "series": ["The 180° wall on (010), with the tetragonal pattern kept and the polar layers in register, moving so that each oxygen stays within its own tetrahedron of cations, in ZrO₂, on its own relaxed lattice, with a defect at (0.25, 0.75, 0.25) of the non-polar parent's cell, in a supercell of 264 sites, changing the defect", "The 180° wall on (010), with the tetragonal pattern kept and the polar layers in register, moving so that each oxygen stays within its own tetrahedron of cations, with a proton bound to O, with a charge of +1, at (0.25, 0.75, 0.25) of the non-polar parent's cell, in a supercell of 264 sites, changing the crystal"], "lab_check": "No measured wall energy, barrier or binding energy was found for HfO₂ or ZrO₂, so these values are unchecked. Of the first twelve 180° walls calculated in Hf₀.₅Zr₀.₅O₂, the main method's lowest is the one that is locally Pbca, which is the one that has been imaged (PMC8814215). That is a weak test, since earlier calculations agree. A preprint's line scans find more La at two of HfO₂'s walls than in the domains (arXiv:2603.15041), and our mark, set beforehand, was that La paired with a vacancy binds by over 0.05 eV at more than half of the walls. It does so at four of the six that were calculated, one of them by only 0.07 eV, and the other two give no binding, since the vacancy hops. That too is weak, as it tests only a sign, and our rule for telling a hop was settled after those runs.", "doubts": ["Some of these results are doubtful; see the notes after them."], "frame": "The wall lies in the xy plane, with the domain A above it and B below, and a step moves it upwards, so that B grows. From the non-polar parent, A's cations are shifted against its anions towards +x, and B's towards −x, and at a 90° wall both towards +z as well. A row is a line of atoms along x.", "meanings": "The binding energy is how far the lowest of the wall's places lies below the defect deep in the domain that it prefers. It's about zero or negative for a defect that repels the wall. It's counted from the named site, and another may be far lower even in a domain.", "binding_energy_eV": {"r²SCAN+rVV10": -0.009, "r²SCAN": -0.009, "PBEsol": -0.008, "LDA": -0.009, "HSE06": -0.009}, "energy_deep_in_B_less_that_deep_in_A_eV": {"r²SCAN+rVV10": -0.008, "r²SCAN": -0.008, "PBEsol": -0.008, "LDA": -0.008, "HSE06": -0.008}, "clean_wall's_barrier_eV": {"r²SCAN+rVV10": 0.096, "r²SCAN": 0.056, "PBEsol": 0.098, "LDA": 0.174, "HSE06": 0.041}, "agreement": "Every method puts the defect's binding energy to the wall within 0.02 of zero.", "as_the_wall_passes": {"states": ["defect deep in A", "wall 5.1 Å below the proton's anion", "top of band 1, after a hop", "wall 5.0 Å above the proton's anion", "top of band 2", "wall 10.1 Å above the proton's anion", "defect deep in B"], "energies_eV": {"r²SCAN+rVV10": [0.0, 0.047, 0.346, 0.049, 0.176, 0.001, -0.008], "r²SCAN": [0.0, 0.045, 0.3, 0.045, 0.132, 0.001, -0.008], "PBEsol": [0.0, 0.043, 0.311, 0.044, 0.18, 0.0, -0.008], "LDA": [0.0, 0.048, 0.378, 0.051, 0.26, 0.001, -0.008], "HSE06": [0.0, 0.042, 0.283, 0.041, 0.115, 0.0, -0.008]}}, "in_r²SCAN+rVV10": {"clean_wall_energy_mJ_per_m2": 309, "single_domain": {"lattice_Å": {"a": 5.271, "b": 5.06, "c": 5.083}, "change_of_polarisation_as_the_wall_passes_by_Berry_phases_µC_per_cm2": 107.4}, "deep_in_A": {"a proton bound to O": {"distances_to_the_nearest_counter_ions_Å": [0.97, 1.95], "Bader_charge": 0.57}, "furthest_move_of_a_host_atom": "Zr, by 0.19 Å"}, "deep_in_B": {"a proton bound to O": {"distances_to_the_nearest_counter_ions_Å": [0.97, 1.95], "Bader_charge": 0.57}, "furthest_move_of_a_host_atom": "Zr, by 0.19 Å"}, "at_the_lowest_of_the_wall's_places": {"a proton bound to O": {"distances_to_the_nearest_counter_ions_Å": [0.97, 1.95], "Bader_charge": 0.57}, "furthest_move_of_a_host_atom": "Zr, by 0.19 Å"}}, "from_the_last_filled_level_to_the_first_empty_one_on_the_k-mesh_deep_in_A_deep_in_B_and_at_the_lowest_place_eV": {"about": "The charged sheet bends the bands across this cell, which can narrow these by 1 eV or more, and in a squat cell its images can widen them. So they're neither the crystal's gap nor a lone defect's level.", "r²SCAN+rVV10": [4.03, 4.04, 4.04], "HSE06": [5.08, 5.08, 5.1], "with_the_walls_and_no_defect": {"r²SCAN+rVV10": 4.56, "HSE06": 5.69}}, "structure_in_r²SCAN+rVV10": {"about": "The atoms within 3.9 Å of the defect at the lowest of the wall's places, in Å from it.", "atoms": ["H 0.000 0.000 0.000", "O -0.310 -0.729 0.568", "O -0.943 1.052 -1.343", "O -0.361 1.809 1.315", "Zr -2.348 -0.277 -0.455", "O 1.580 1.292 -1.366", "Zr 0.363 0.104 2.463", "O -0.987 -1.558 -1.725", "O 2.148 0.601 1.310", "O 1.560 -1.341 -1.755", "Zr 0.329 -2.664 -0.450", "Zr 0.299 2.694 -0.400", "Zr 0.301 0.019 -2.802", "Zr 2.858 -0.280 -0.392", "O 2.155 -2.052 0.595", "O -2.938 0.610 1.269", "O -2.912 -2.022 0.593", "O -0.400 -3.390 1.278", "O -0.915 -1.493 3.263"]}, "notes_on_the_results": {"doubts": ["In 1 of the 7 states, which are marked below, the proton has left the named anion. Their energies include that hop, so no binding, barrier or difference between the domains is given that would rest on them.", "From 1 of its places all or part of the flat wall leant or moved, as it relaxed or in the search for lower forms.", "Band 1 passes a form that lies at least 23 meV below both its ends (7% of its height), which the values leave out.", "Band 1 has a well on its way. Between its images the highest climbs, upwards and downwards, are 0.33 and 0.32 eV in r²SCAN+rVV10, while the other values count only its top and its ends."]}, "run_times": ["r²SCAN+rVV10 relaxation of the unit cell in our DFT code, with starts or steps proposed by the learned potential PET-MAD, and its Berry phases (12 atoms): 42 s on 8 vCPUs (AMD EPYC).", "r²SCAN+rVV10 relaxations and elastic bands of a clean wall in our DFT code, with starts or steps proposed by the learned potential PET-MAD and a rough term for long-range fields (132 atoms): 6,799 s on 16 vCPUs (Intel Xeon).", "r²SCAN+rVV10 single points in our DFT code, with a search for lower electronic states, 3 runs (132 to 265 atoms): 1,105 to 2,686 s each on 16 vCPUs (AMD EPYC, Intel Xeon, Intel Xeon 6975P-C).", "r²SCAN+rVV10 relaxations and elastic bands of the clean wall in the defect's cell, in our DFT code, with starts or steps proposed by the learned potential PET-MAD (264 atoms): 3,686 s on 32 vCPUs (Intel Xeon).", "r²SCAN+rVV10 relaxations of the defect with the wall at one place, in our DFT code, with starts or steps proposed by the learned potential PET-MAD, 6 runs (265 atoms): 645 to 1,343 s each on 16 vCPUs (AMD EPYC, Intel Xeon).", "r²SCAN+rVV10 relaxations in our DFT code, where the defect's forms at the wall's places differed, from each other's: 6 s on 16 vCPUs (AMD EPYC).", "a search by the learned potential PET-MAD for forms of the defect with one anion moved far, and r²SCAN+rVV10 relaxations in our DFT code of any low ones, 6 runs: 59 to 360 s each on 16 vCPUs (AMD EPYC, Intel Xeon).", "r²SCAN+rVV10 elastic bands of one step of the wall, in our DFT code, with starts or steps proposed by the learned potential PET-MAD, 2 runs (265 atoms): 2,466 to 5,760 s each on 16 vCPUs (AMD EPYC).", "r²SCAN relaxation of the unit cell in our DFT code, with starts or steps proposed by the learned potential PET-MAD, and its Berry phases (12 atoms): 49 s on 8 vCPUs (AMD EPYC).", "r²SCAN single points in our DFT code, with a search for lower electronic states, 2 runs (264 to 265 atoms): 1,944 to 2,445 s each on 16 vCPUs (AMD EPYC, Intel Xeon).", "PBEsol relaxation of the unit cell in our DFT code, with starts or steps proposed by the learned potential PET-MAD, and its Berry phases (12 atoms): 51 s on 8 vCPUs (AMD EPYC).", "PBEsol single points in our DFT code, with a search for lower electronic states, 2 runs (264 to 265 atoms): 543 to 599 s each on 16 vCPUs (AMD EPYC, Intel Xeon).", "LDA relaxation of the unit cell in our DFT code, with starts or steps proposed by the learned potential PET-MAD, and its Berry phases (12 atoms): 42 s on 8 vCPUs (AMD EPYC).", "LDA single points in our DFT code, with a search for lower electronic states, 2 runs (264 to 265 atoms): 465 to 631 s each on 16 vCPUs (AMD EPYC, Intel Xeon).", "HSE06 relaxation of the unit cell in our DFT code, with starts or steps proposed by the learned potential PET-MAD (12 atoms): 51 s on 8 vCPUs (AMD EPYC).", "HSE06 single points in our DFT code, with a search for lower electronic states, 2 runs (264 to 265 atoms): 7,105 to 11,315 s each on 32 vCPUs (AMD EPYC, Intel Xeon)."]}